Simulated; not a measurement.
{"formula": "C2H10F10N2Np2", "space_group": "C2/c", "property": "magnetic ordering temperature, exchange couplings and magnons", "method": {"name": "r²SCAN+rVV10 fit to collinear orders' energies, with a classical Monte Carlo", "program": "The DFT code and UppASD 6.0.2", "known_error": "Our tests had too few crystals with such spins to give its error."}, "notes": ["These values belong to the calculated collinear order, which may well not be the real one, and another order would have others.", "The couplings are from the energies of collinear orders, with the relaxed crystal held. 14 runs were made, in cells of up to 104 atoms. The k-meshes have 12 to 24 points.", "The Curie–Weiss temperature is much rougher than an ordering temperature, and can have the wrong sign where couplings compete.", "With the same couplings, quantum spins S would have mean-field and Curie–Weiss temperatures (S + 1)/S times as large as these classical ones.", "The remaining notes are on the crystal's structure and ground state.", "A partly filled 5f shell has several states in r²SCAN, and a calculation can end in one that is up to 0.1 eV per atom above the lowest, with another gap and another ranking of the magnetic orders.", "The ground state's moments on neptunium are the spins alone, without the orbital moments that spin–orbit coupling brings. The real moments on neptunium, and their order, may be quite different, or they may vanish.", "r²SCAN puts the filled 5f levels of neptunium too high and the empty ones too low, so the real gap may be much wider than r²SCAN's, as it was by 1.5 to 2 eV in our tests of three dioxides.", "With spin–orbit coupling a gap in r²SCAN+rVV10 is usually too narrow, so it needn't be nearer the real one than the gap without.", "r²SCAN+rVV10 can choose the wrong magnetic order, or give one to a crystal that really has none."], "caution": "Some of these results are doubtful; see the notes after them.", "values": {"curie_temperature_K": null}, "structure": {"cell": {"a": 15.838, "b": 6.964, "c": 8.74, "beta": 89.89}, "sites": [["N", "8f", 0.0444, 0.2482, 0.4868], ["H", "8f", -0.0011, 0.31, 0.4167], ["H", "8f", 0.0438, 0.1119, 0.8725], ["H", "8f", 0.0617, 0.0158, 0.634], ["H", "8f", 0.0614, 0.3489, 0.5672], ["H", "8f", 0.0972, 0.2177, 0.4223], ["Np", "8f", 0.2197, 0.4157, 0.1674], ["C", "8f", 0.0118, 0.0721, 0.561], ["F", "8f", 0.08, 0.4259, 0.1691], ["F", "8f", 0.1689, 0.1168, 0.2893], ["F", "8f", 0.1757, 0.1787, 0.9977], ["F", "8f", 0.18, 0.2717, 0.7047], ["F", "8f", 0.1976, 0.4515, 0.4279]], "relaxed_in": "r²SCAN+rVV10", "starting_structure": "a measured one from the Crystallography Open Database"}, "ground_state": {"method": "r²SCAN+rVV10", "program": "dft", "energy_above_hull_meV_per_atom": 31, "magnetic_order": "ferromagnetic", "kind_of_order_is_decided_in_this_method": false}, "notes_on_the_results": {"notes": ["Because of the f moments of Np, none of the figures below is given as a value.", "They are fitted to E = −Σ J e·e over pairs of unit vectors, so a positive J favours parallel spins. There are 7 couplings, out to 7.1 Å, which take in those of longer bonds. Of the couplings, 1 is too small to tell from none, and taken as none. The fit misses the energies by 0.00 meV per spin, where those energies span 1.3 meV per spin. The spins are Np 3.0 μB, by the orders' net moments. Spin–orbit coupling is left out, and the functional describes the f moments of Np badly, so what follows may be far from the truth.", "The chief couplings in meV, each with the first atom's number of such neighbours: Np–Np +0.48 (1 at 3.85 Å), −0.09 (2 at 3.89 Å), +0.42 (2 at 4.53 Å), +0.01 (1 at 5.58 Å), −0.01 (1 at 6.33 Å), +0.01 (2 at 6.96 Å).", "All of one atom's couplings add up to: Np +1.15 meV.", "In the model this order is stable against every small turn, so no spiral, canting or other order lies lower.", "In a classical Monte Carlo (UppASD) it orders at 1.2 K, against 4.4 K in mean field. In one direction its order has next to no stiffness, since its layers or chains are hardly coupled or since couplings cancel, and a lone layer or chain of such spins never quite orders. So the Monte Carlo's figure is only an estimate: the temperature at which the order spreads across the finite sample that was simulated, or across one of its layers. Whether and where the real crystal orders would depend on its anisotropy and on quantum fluctuations, which are left out. The Curie–Weiss temperature is +4.4 K for these classical spins.", "Magnons, by UppASD's linear spin-wave theory without anisotropy: their band is 1.8 meV wide, and some spins twist almost freely, at least in one direction, so no stiffness is given for the long waves.", "The remaining notes are on the crystal's structure and ground state.", "The magnetic order is undecided, since the lowest states are too close to rank with confidence."]}, "run_times": {"this_property": ["r²SCAN+rVV10 single point, 14 runs (spin-polarised): from 78 s (52 atoms, 24 k-points) to 4.1 min (104 atoms, 12 k-points) on 16 vCPUs (AMD EPYC), summing to 39 min.", "UppASD, classical Heisenberg Monte Carlo temperature scan with the model's ground state and spin waves (4 spins and 18 couplings per cell, supercells of some thousands of spins): 51 s on 16 vCPUs (AMD EPYC).", "Together these used 11 vCPU-hours."]}}